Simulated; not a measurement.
{"subject": "A step of wet etching: the Si–O bond of Si(OH)₃–OAs(OH)₂, attacked in water by H₃PO₄, with 3 further water molecules", "context": "The cluster is a free molecule that stands for one site of arsenic-doped oxide, with no lattice to hold it. The etchant is met in hot phosphoric acid. Clusters and etchants are crossed systematically, so this needn't be a workable etch, and one step's rate isn't a film's etch rate.", "cluster_smiles": "O[As](O)[O:2][Si:1](O)(O)O", "etchant_smiles": "[OH:3]P(O)(O)=O", "numbered_atoms": "1 is the centre, 2 leaves it, and 3 or an atom like it attacks. Protons on N, O, S and halogens are free to move, so the names are of the starting forms.", "total_charge": 0, "method": {"search": "A learned potential (OrbMol-v2), with a correction for the solvent that we fitted to DFT, searched at random for the complexes, intermediates and saddles, with protons passing directly or by way of the other molecules. It kept only paths on which the named etchant breaks the named bond, though a water may bind the centre too, and which leave the cluster's other bonds whole. So an attack by another of the molecules, on another bond or on a capping group may be faster. Most of that search ran on a quicker network that we taught to copy the potential, which then refined the lowest. All structures are closed shells, so no path by way of radicals, or of the solid's own electrons and holes, was searched.", "structures_and_vibrations": "B3LYP-D4 in PySCF, in a C-PCM continuum of water with SMD's radii (but at least 2 Å for metals), then converged the lowest candidates, followed each saddle downhill to both its ends by relaxations in short steps, and gave the vibrations, by differences of its forces. Its basis is def2-SVP on H to F, and def2-TZVP on heavier atoms without the main groups' f functions, with diffuse functions on N, chalcogens and halogens. Every structure, vibration and energy here is from DFT or beyond. ", "energies": "Final energies are single points by PySCF, in the def2-TZVPD basis with density fitting, in SMD's continuum of water at 25 °C, with SMD18's radii for Br and I and at least 2 Å for each metal. Elements past Kr have def2's scalar-relativistic core potentials, and there is no other relativity, no spin–orbit coupling and no counterpoise correction. The second continuum is C-PCM, with 1.2 times the van der Waals radii (1.32 Å for H, and at least 2.4 Å for metals) and no surface tensions. The values in a vacuum are on the same structures. There most ions with two or more negative charges don't bind their last electrons, which only the basis holds in. CCSD(T) is a composite estimate of its basis limit in a vacuum, with ωB97M-V's solvation energy added: Hartree–Fock in quadruple zeta, MP2's correlation extrapolated from triple and quadruple zeta (both by PySCF), and Psi4's DLPNO-CCSD(T) less its local MP2 in triple zeta, with its normal cut-offs, but for a tight one on pairs and looser ones on triples. The bases are jun-cc-pV(n+d)Z for H, B to F and Al to Cl, cc-pwCVnZ for the d block, and aug-cc-pwCVnZ less its highest diffuse shell for the heavier p block, with core potentials from Cu on. The d block's outer cores and the heavier p block's d shells are correlated, and other cores are frozen. On 14 small reactions of ours, the local approximation was 0.014 eV (0.6% of their mean size) from canonical CCSD(T) on average, and at most 0.04 eV (3%), and bound every complex a little too weakly.", "charges_and_bond_orders": "Charges, Wiberg's bond orders (both in intrinsic atomic orbitals) and frontier levels are ωB97M-V's in SMD. Atoms are numbered by their lines in that point's own structure, and angles are in degrees.", "free_energies": "A free energy adds to each method's energy the zero-point and thermal terms of a rigid rotor and harmonic oscillator, with Grimme's free-rotor entropy for soft modes, at 1 mol/L. Each state is the lowest arrangement that was found for it, with no symmetry number or entropy of conformers, so values are for one bond. Changes of conformer and of hydrogen bonds, the moves of protons away from an intermediate's centre or within the reactants' and products' complexes, and a metal's uptake of water are all taken to be fast.", "barriers_and_rates": "The barrier is the largest rise in free energy along the path, from the separate reactants, their complex, or any intermediate that is reached before that rise's top. B3LYP-D4, with estimated thermal terms, judges which minima off the path are so reached. But where such a minimum seemed deep enough to raise the barrier, and its way in lay within about 30 kJ/mol of that top, ωB97M-V at 25 °C settles it for all methods. Every method's barrier is along the path that is lowest by ωB97M-V, which needn't be its own lowest. Rates are Eyring's, with no tunnelling or recrossing. The continuum is that of pure water at 25 °C at every temperature, which is a rough stand-in for a hot or concentrated bath, and its own entropy is counted in the energy. Bringing molecules together costs a gas's entropy here, so a barrier from the separate reactants probably grows too fast with temperature, by roughly 15 kJ/mol in 100 K, and these rates give no reliable activation energy."}, "known_errors": "These calculations missed their check against measurements, in every method. On 31 measured rates of molecules in water, ωB97M-V's barriers are 13 kJ/mol (17%) off on average, which is over a hundredfold in rate. It orders 49 of 53 clearly different pairs of molecules' rates rightly, but its differences are about as far off as the measured ones are large. Against 19 etch rates of Si, Ge and their compounds, each taken as one site's barrier, it's 27 kJ/mol (30%) off, and orders only 16 of 21 clear pairs rightly, so it doesn't predict selectivities. Its 22 activation energies are 30 kJ/mol (51%) too low on average. No molecule tested an oxidation, fluoride's attack on Si, or any bond of Si or Ge but Si–O, and nothing tested HfO₂, ZrO₂, a low-k film or any III–V compound but AlN. For Si–O bonds, ωB97M-V's barriers are 13 kJ/mol (19%) too high on average for four methylsiloxanes with H₃O⁺ and OH⁻, but 30 (30%) too low against six etch rates of silica. In our own tests, three new searches in place of the one, with an earlier and less thorough way of following them up, moved 102 barriers by 4 kJ/mol (6%) on average, 13 of them by over 10, and by at most 26. Converging and vibrating the structures again in a triple-zeta basis on every atom moved 21 smaller cases' barriers by 1.2 kJ/mol (1.4%) on average, and by at most 4. The forces leave out the grid's response. Adding it, on a finer grid, moved 34 structures' free energies by 0.3 kJ/mol on average (0.4% of a typical barrier), and by at most 3.", "separate_reactants": {"about": "The zero of every level is the cluster alone at 1 mol/L, and the etchant together with its waters at 1 mol/L, each in the continuum.", "cluster": {"centre": "Si5", "centre's_charge": 1.93, "centre's_neighbours": [{"atoms": "Si5–O4", "group": "O(As), which leaves", "length_ang": 1.64, "bond_order": 0.74, "charge": -0.97, "hydrogen_bonds_accepted": 0}, {"atoms": "Si5–O6", "group": "OH", "length_ang": 1.634, "bond_order": 0.75, "charge": -0.92, "hydrogen_bonds_accepted": 0, "angle_from_the_leaving_atom": 111}, {"atoms": "Si5–O7", "group": "OH", "length_ang": 1.636, "bond_order": 0.74, "charge": -0.92, "hydrogen_bonds_accepted": 0, "angle_from_the_leaving_atom": 112}, {"atoms": "Si5–O8", "group": "OH", "length_ang": 1.639, "bond_order": 0.75, "charge": -0.94, "hydrogen_bonds_accepted": 0, "angle_from_the_leaving_atom": 108}], "highest_filled_eV": -10.252, "lowest_empty_eV": 0.739}, "etchant_with_its_waters": {"molecules": "H₃PO₄ + 3 H₂O", "highest_filled_eV": -11.023, "imaginary_modes_counted_as_real_per_cm": ["14i"]}}, "mechanism": "associative: the centre takes a new group, and the bond breaks afterwards", "lowest_path_found": [{"point": "the reactants' complex", "molecules": "AsSiH₅O₆ + H₂PO₄⁻ + H₃O⁺ + 2 H₂O", "free_energy_at_25_C_kJ_per_mol": {"ωB97M-V": 18.5, "PBE0-D3(BJ)": 3.7, "r²SCAN-D4": 2.3, "LC-ωPBE-D3(BJ)": 14.9}, "energy_without_thermal_terms_by_ωB97M-V_kJ_per_mol": -57.2, "centre": "Si5", "centre's_charge": 1.93, "centre's_neighbours": [{"atoms": "Si5–O4", "group": "O(As), which leaves", "length_ang": 1.634, "bond_order": 0.73, "charge": -0.96, "hydrogen_bonds_accepted": 0}, {"atoms": "Si5–O6", "group": "OH", "length_ang": 1.626, "bond_order": 0.77, "charge": -0.95, "hydrogen_bonds_accepted": 0, "angle_from_the_leaving_atom": 107}, {"atoms": "Si5–O7", "group": "OH", "length_ang": 1.633, "bond_order": 0.76, "charge": -0.94, "hydrogen_bonds_accepted": 0, "angle_from_the_leaving_atom": 111}, {"atoms": "Si5–O8", "group": "OH", "length_ang": 1.641, "bond_order": 0.74, "charge": -0.92, "hydrogen_bonds_accepted": 0, "angle_from_the_leaving_atom": 113}]}, {"point": "saddle 1", "what": "Between the two ends of its descents, Si5–O13 forms.", "unstable_mode_per_cm": "124i", "that_mode_mostly_changes": ["Si5–O13"], "free_energy_at_25_C_kJ_per_mol": {"ωB97M-V": 62.5, "PBE0-D3(BJ)": 58.1, "r²SCAN-D4": 52.5, "LC-ωPBE-D3(BJ)": 60.8, "ωB97M-V in C-PCM": 64.0}, "energy_without_thermal_terms_by_ωB97M-V_kJ_per_mol": -16.0, "centre": "Si5", "centre's_charge": 1.88, "centre's_neighbours": [{"atoms": "Si5–O4", "group": "O(As), which leaves", "length_ang": 1.648, "bond_order": 0.69, "charge": -0.95, "hydrogen_bonds_accepted": 0}, {"atoms": "Si5–O6", "group": "OH", "length_ang": 1.653, "bond_order": 0.73, "charge": -0.92, "hydrogen_bonds_accepted": 0, "angle_from_the_leaving_atom": 114}, {"atoms": "Si5–O7", "group": "OH", "length_ang": 1.668, "bond_order": 0.68, "charge": -0.87, "hydrogen_bonds_accepted": 1, "angle_from_the_leaving_atom": 120}, {"atoms": "Si5–O8", "group": "OH", "length_ang": 1.693, "bond_order": 0.65, "charge": -0.95, "hydrogen_bonds_accepted": 0, "angle_from_the_leaving_atom": 102}, {"atoms": "Si5–O13", "group": "O(P)", "length_ang": 2.174, "bond_order": 0.27, "charge": -1.01, "hydrogen_bonds_accepted": 0, "angle_from_the_leaving_atom": 83}]}, {"point": "intermediate 1", "what": "an adduct", "molecules": "AsSiH₇PO₁₀⁻ + H₃O⁺ + 2 H₂O", "free_energy_at_25_C_kJ_per_mol": {"ωB97M-V": 54.0, "PBE0-D3(BJ)": 48.6, "r²SCAN-D4": 42.1, "LC-ωPBE-D3(BJ)": 50.6, "ωB97M-V in C-PCM": 49.4}, "centre": "Si5", "centre's_charge": 1.85, "centre's_neighbours": [{"atoms": "Si5–O4", "group": "O(As), which leaves", "length_ang": 1.684, "bond_order": 0.65, "charge": -0.95, "hydrogen_bonds_accepted": 0}, {"atoms": "Si5–O6", "group": "OH", "length_ang": 1.672, "bond_order": 0.71, "charge": -0.92, "hydrogen_bonds_accepted": 0, "angle_from_the_leaving_atom": 117}, {"atoms": "Si5–O7", "group": "OH", "length_ang": 1.687, "bond_order": 0.66, "charge": -0.87, "hydrogen_bonds_accepted": 1, "angle_from_the_leaving_atom": 120}, {"atoms": "Si5–O8", "group": "OH", "length_ang": 1.735, "bond_order": 0.59, "charge": -0.95, "hydrogen_bonds_accepted": 0, "angle_from_the_leaving_atom": 96}, {"atoms": "Si5–O13", "group": "O(P)", "length_ang": 1.872, "bond_order": 0.43, "charge": -0.98, "hydrogen_bonds_accepted": 0, "angle_from_the_leaving_atom": 87}]}, {"point": "saddle 2", "what": "Between the two ends of its descents, H23 moves from O11 to O4.", "unstable_mode_per_cm": "772i", "that_mode_mostly_changes": ["O4–H23", "O11–H23"], "free_energy_at_25_C_kJ_per_mol": {"ωB97M-V": 58.7, "PBE0-D3(BJ)": 50.7, "r²SCAN-D4": 44.8, "LC-ωPBE-D3(BJ)": 54.2, "ωB97M-V in C-PCM": 47.9}, "energy_without_thermal_terms_by_ωB97M-V_kJ_per_mol": -4.8, "note": "By ωB97M-V, with the thermal terms, it lies under a neighbouring minimum, and so is no barrier from that side.", "centre": "Si5", "centre's_charge": 1.87, "centre's_neighbours": [{"atoms": "Si5–O4", "group": "O(As), which leaves", "length_ang": 1.713, "bond_order": 0.6, "charge": -0.85, "hydrogen_bonds_accepted": 1}, {"atoms": "Si5–O6", "group": "OH", "length_ang": 1.721, "bond_order": 0.6, "charge": -0.94, "hydrogen_bonds_accepted": 0, "angle_from_the_leaving_atom": 90}, {"atoms": "Si5–O7", "group": "OH", "length_ang": 1.666, "bond_order": 0.72, "charge": -0.92, "hydrogen_bonds_accepted": 0, "angle_from_the_leaving_atom": 123}, {"atoms": "Si5–O8", "group": "OH", "length_ang": 1.68, "bond_order": 0.68, "charge": -0.88, "hydrogen_bonds_accepted": 1, "angle_from_the_leaving_atom": 115}, {"atoms": "Si5–O13", "group": "O(P)", "length_ang": 1.875, "bond_order": 0.44, "charge": -0.98, "hydrogen_bonds_accepted": 0, "angle_from_the_leaving_atom": 87}], "other_changing_bonds": [{"atoms": "O4–H23", "length_ang": 1.215, "bond_order": 0.4}, {"atoms": "O11–H23", "length_ang": 1.2, "bond_order": 0.42}]}, {"point": "intermediate 2", "what": "an adduct", "molecules": "AsSiH₈PO₁₀ + 3 H₂O", "free_energy_at_25_C_kJ_per_mol": {"ωB97M-V": 59.2, "PBE0-D3(BJ)": 53.8, "r²SCAN-D4": 50.3, "LC-ωPBE-D3(BJ)": 56.8, "ωB97M-V in C-PCM": 53.3}, "energy_without_thermal_terms_by_ωB97M-V_kJ_per_mol": -19.6, "centre": "Si5", "centre's_charge": 1.88, "centre's_neighbours": [{"atoms": "Si5–O4", "group": "OH(As), which leaves", "length_ang": 1.975, "bond_order": 0.37, "charge": -0.77, "hydrogen_bonds_accepted": 0}, {"atoms": "Si5–O6", "group": "OH", "length_ang": 1.667, "bond_order": 0.7, "charge": -0.87, "hydrogen_bonds_accepted": 1, "angle_from_the_leaving_atom": 84}, {"atoms": "Si5–O7", "group": "OH", "length_ang": 1.655, "bond_order": 0.74, "charge": -0.91, "hydrogen_bonds_accepted": 0, "angle_from_the_leaving_atom": 84}, {"atoms": "Si5–O8", "group": "OH", "length_ang": 1.722, "bond_order": 0.62, "charge": -0.89, "hydrogen_bonds_accepted": 1, "angle_from_the_leaving_atom": 177}, {"atoms": "Si5–O9", "group": "O(P)", "length_ang": 1.68, "bond_order": 0.6, "charge": -0.98, "hydrogen_bonds_accepted": 0, "angle_from_the_leaving_atom": 86}]}, {"point": "saddle 3", "what": "Between the two ends of its descents, Si5–O4 breaks.", "unstable_mode_per_cm": "132i", "that_mode_mostly_changes": ["O4–Si5"], "free_energy_at_25_C_kJ_per_mol": {"ωB97M-V": 63.7, "PBE0-D3(BJ)": 61.2, "r²SCAN-D4": 57.5, "LC-ωPBE-D3(BJ)": 63.2, "ωB97M-V in C-PCM": 57.0}, "energy_without_thermal_terms_by_ωB97M-V_kJ_per_mol": -11.9, "centre": "Si5", "centre's_charge": 1.9, "centre's_neighbours": [{"atoms": "Si5–O4", "group": "OH(As), which leaves", "length_ang": 2.223, "bond_order": 0.25, "charge": -0.79, "hydrogen_bonds_accepted": 0}, {"atoms": "Si5–O6", "group": "OH", "length_ang": 1.649, "bond_order": 0.73, "charge": -0.87, "hydrogen_bonds_accepted": 1, "angle_from_the_leaving_atom": 80}, {"atoms": "Si5–O7", "group": "OH", "length_ang": 1.685, "bond_order": 0.66, "charge": -0.89, "hydrogen_bonds_accepted": 1, "angle_from_the_leaving_atom": 178}, {"atoms": "Si5–O8", "group": "OH", "length_ang": 1.648, "bond_order": 0.73, "charge": -0.88, "hydrogen_bonds_accepted": 1, "angle_from_the_leaving_atom": 82}, {"atoms": "Si5–O9", "group": "O(P)", "length_ang": 1.651, "bond_order": 0.64, "charge": -0.97, "hydrogen_bonds_accepted": 0, "angle_from_the_leaving_atom": 84}]}, {"point": "the products' complex", "molecules": "SiH₅PO₇ + AsH₃O₃ + 3 H₂O", "free_energy_at_25_C_kJ_per_mol": {"ωB97M-V": 12.2, "PBE0-D3(BJ)": 1.6, "r²SCAN-D4": 1.7, "LC-ωPBE-D3(BJ)": 10.5, "ωB97M-V in C-PCM": 8.4}, "energy_without_thermal_terms_by_ωB97M-V_kJ_per_mol": -58.9, "centre": "Si5", "centre's_charge": 1.95, "centre's_neighbours": [{"atoms": "Si5–O4", "group": "OH(As), which leaves", "length_ang": 4.507, "bond_order": 0, "charge": -0.81, "hydrogen_bonds_accepted": 1}, {"atoms": "Si5–O6", "group": "OH", "length_ang": 1.612, "bond_order": 0.81, "charge": -0.94, "hydrogen_bonds_accepted": 0}, {"atoms": "Si5–O7", "group": "OH", "length_ang": 1.621, "bond_order": 0.79, "charge": -0.93, "hydrogen_bonds_accepted": 0}, {"atoms": "Si5–O8", "group": "OH", "length_ang": 1.645, "bond_order": 0.72, "charge": -0.89, "hydrogen_bonds_accepted": 1}, {"atoms": "Si5–O9", "group": "O(P)", "length_ang": 1.651, "bond_order": 0.65, "charge": -0.98, "hydrogen_bonds_accepted": 0}]}], "barrier": {"at_25_C_kJ_per_mol": {"ωB97M-V": 63.7, "PBE0-D3(BJ)": 61.2, "r²SCAN-D4": 57.5, "LC-ωPBE-D3(BJ)": 63.2, "ωB97M-V in C-PCM": 64.0}, "range_over_the_methods_kJ_per_mol": 6.5, "that_range_as_percent_of_ωB97M-V's_barrier": 10, "by_ωB97M-V_it_runs": "from the separate reactants to saddle 3", "its_parts_by_ωB97M-V_kJ_per_mol": {"energy_in_a_vacuum": -128.5, "the_continuum": 116.6, "zero_point_energy": 12.4, "thermal_enthalpy": -4.7, "minus_T_times_entropy": 67.9}, "the_same_rise_by_the_structures'_B3LYP-D4_kJ_per_mol": 55.0}, "rates": [{"celsius": 25, "barrier_by_ωB97M-V_kJ_per_mol": 63.7, "log10_of_the_rate_per_second_with_1_mol_per_L_of_etchant": {"ωB97M-V": 1.6, "PBE0-D3(BJ)": 2.1, "r²SCAN-D4": 2.7, "LC-ωPBE-D3(BJ)": 1.7, "ωB97M-V in C-PCM": 1.6}, "log10_of_the_dilute_rate_constant_from_the_separate_reactants_by_ωB97M-V_L_per_mol_s": 1.6}, {"celsius": 80, "barrier_by_ωB97M-V_kJ_per_mol": 76.2, "log10_of_the_rate_per_second_with_1_mol_per_L_of_etchant": {"ωB97M-V": 1.6, "PBE0-D3(BJ)": 2.0, "r²SCAN-D4": 2.5, "LC-ωPBE-D3(BJ)": 1.7, "ωB97M-V in C-PCM": 1.5}}, {"celsius": 160, "barrier_by_ωB97M-V_kJ_per_mol": 94.8, "log10_of_the_rate_per_second_with_1_mol_per_L_of_etchant": {"ωB97M-V": 1.5, "PBE0-D3(BJ)": 1.9, "r²SCAN-D4": 2.3, "LC-ωPBE-D3(BJ)": 1.7, "ωB97M-V in C-PCM": 1.3}}], "another_path": {"mechanism": "associative: the centre takes a new group, and the bond breaks afterwards", "points": ["the reactants' complex", "saddle 1", "intermediate 1", {"point": "saddle 4", "what": "Between the two ends of its descents, H21 moves from O15 to O8 and H28 moves from O16 to O15.", "unstable_mode_per_cm": "406i", "that_mode_mostly_changes": ["O16–H28", "O15–H28"], "free_energy_at_25_C_kJ_per_mol": {"ωB97M-V": 64.4, "PBE0-D3(BJ)": 57.8, "r²SCAN-D4": 51.7, "LC-ωPBE-D3(BJ)": 59.0, "ωB97M-V in C-PCM": 69.2}, "energy_without_thermal_terms_by_ωB97M-V_kJ_per_mol": -4.3, "centre": "Si5", "centre's_charge": 1.85, "centre's_neighbours": [{"atoms": "Si5–O4", "group": "O(As), which leaves", "length_ang": 1.673, "bond_order": 0.66, "charge": -0.95, "hydrogen_bonds_accepted": 0}, {"atoms": "Si5–O6", "group": "OH", "length_ang": 1.665, "bond_order": 0.72, "charge": -0.92, "hydrogen_bonds_accepted": 0, "angle_from_the_leaving_atom": 118}, {"atoms": "Si5–O7", "group": "OH", "length_ang": 1.668, "bond_order": 0.72, "charge": -0.92, "hydrogen_bonds_accepted": 0, "angle_from_the_leaving_atom": 118}, {"atoms": "Si5–O8", "group": "OH", "length_ang": 1.762, "bond_order": 0.54, "charge": -0.86, "hydrogen_bonds_accepted": 1, "angle_from_the_leaving_atom": 96}, {"atoms": "Si5–O9", "group": "O(P)", "length_ang": 1.886, "bond_order": 0.43, "charge": -0.99, "hydrogen_bonds_accepted": 0, "angle_from_the_leaving_atom": 88}], "other_changing_bonds": [{"atoms": "O8–H21", "length_ang": 1.465, "bond_order": 0.22}, {"atoms": "O15–H21", "length_ang": 1.049, "bond_order": 0.61}, {"atoms": "O15–H28", "length_ang": 1.151, "bond_order": 0.48}, {"atoms": "O16–H28", "length_ang": 1.277, "bond_order": 0.36}]}, {"point": "intermediate 3", "what": "an adduct", "molecules": "AsSiH₈PO₁₀ + 3 H₂O", "free_energy_at_25_C_kJ_per_mol": {"ωB97M-V": 50.3, "PBE0-D3(BJ)": 44.3, "r²SCAN-D4": 41.0, "LC-ωPBE-D3(BJ)": 47.9, "ωB97M-V in C-PCM": 47.4}, "energy_without_thermal_terms_by_ωB97M-V_kJ_per_mol": -34.3, "centre": "Si5", "centre's_charge": 1.86, "centre's_neighbours": [{"atoms": "Si5–O4", "group": "O(As), which leaves", "length_ang": 1.735, "bond_order": 0.6, "charge": -0.94, "hydrogen_bonds_accepted": 1}, {"atoms": "Si5–O6", "group": "OH", "length_ang": 1.647, "bond_order": 0.76, "charge": -0.93, "hydrogen_bonds_accepted": 0, "angle_from_the_leaving_atom": 99}, {"atoms": "Si5–O7", "group": "OH", "length_ang": 1.658, "bond_order": 0.73, "charge": -0.91, "hydrogen_bonds_accepted": 0, "angle_from_the_leaving_atom": 93}, {"atoms": "Si5–O8", "group": "OH₂", "length_ang": 1.968, "bond_order": 0.35, "charge": -0.7, "hydrogen_bonds_accepted": 0, "angle_from_the_leaving_atom": 175}, {"atoms": "Si5–O9", "group": "O(P)", "length_ang": 1.692, "bond_order": 0.59, "charge": -0.98, "hydrogen_bonds_accepted": 0, "angle_from_the_leaving_atom": 95}]}, {"point": "saddle 5", "what": "Between the two ends of its descents, H25 moves from O14 to O4 and H29 moves from O13 to O14.", "unstable_mode_per_cm": "759i", "that_mode_mostly_changes": ["O4–H25", "O14–H25"], "free_energy_at_25_C_kJ_per_mol": {"ωB97M-V": 73.6, "PBE0-D3(BJ)": 63.8, "r²SCAN-D4": 58.0, "LC-ωPBE-D3(BJ)": 66.9, "ωB97M-V in C-PCM": 83.1}, "energy_without_thermal_terms_by_ωB97M-V_kJ_per_mol": 5.8, "centre": "Si5", "centre's_charge": 1.87, "centre's_neighbours": [{"atoms": "Si5–O4", "group": "O(As), which leaves", "length_ang": 1.857, "bond_order": 0.47, "charge": -0.85, "hydrogen_bonds_accepted": 1}, {"atoms": "Si5–O6", "group": "OH", "length_ang": 1.642, "bond_order": 0.76, "charge": -0.93, "hydrogen_bonds_accepted": 0, "angle_from_the_leaving_atom": 95}, {"atoms": "Si5–O7", "group": "OH", "length_ang": 1.656, "bond_order": 0.73, "charge": -0.91, "hydrogen_bonds_accepted": 0, "angle_from_the_leaving_atom": 91}, {"atoms": "Si5–O8", "group": "OH₂", "length_ang": 1.859, "bond_order": 0.42, "charge": -0.72, "hydrogen_bonds_accepted": 0, "angle_from_the_leaving_atom": 175}, {"atoms": "Si5–O9", "group": "O(P)", "length_ang": 1.664, "bond_order": 0.64, "charge": -1.0, "hydrogen_bonds_accepted": 0, "angle_from_the_leaving_atom": 91}], "other_changing_bonds": [{"atoms": "O4–H25", "length_ang": 1.229, "bond_order": 0.4}, {"atoms": "O13–H29", "length_ang": 1.534, "bond_order": 0.18}, {"atoms": "O14–H25", "length_ang": 1.198, "bond_order": 0.43}, {"atoms": "O14–H29", "length_ang": 1.03, "bond_order": 0.65}], "other_imaginary_modes_counted_as_real_per_cm": ["93i"]}, {"point": "intermediate 4", "what": "an adduct", "molecules": "AsSiH₈PO₁₀ + 3 H₂O", "free_energy_at_25_C_kJ_per_mol": {"ωB97M-V": 71.7, "PBE0-D3(BJ)": 64.9, "r²SCAN-D4": 59.6, "LC-ωPBE-D3(BJ)": 69.7, "ωB97M-V in C-PCM": 83.1}, "energy_without_thermal_terms_by_ωB97M-V_kJ_per_mol": -13.4, "centre": "Si5", "centre's_charge": 1.88, "centre's_neighbours": [{"atoms": "Si5–O4", "group": "OH(As), which leaves", "length_ang": 1.895, "bond_order": 0.43, "charge": -0.78, "hydrogen_bonds_accepted": 0}, {"atoms": "Si5–O6", "group": "OH", "length_ang": 1.634, "bond_order": 0.78, "charge": -0.92, "hydrogen_bonds_accepted": 0, "angle_from_the_leaving_atom": 94}, {"atoms": "Si5–O7", "group": "OH", "length_ang": 1.648, "bond_order": 0.75, "charge": -0.91, "hydrogen_bonds_accepted": 0, "angle_from_the_leaving_atom": 91}, {"atoms": "Si5–O8", "group": "OH₂", "length_ang": 1.864, "bond_order": 0.42, "charge": -0.7, "hydrogen_bonds_accepted": 0, "angle_from_the_leaving_atom": 176}, {"atoms": "Si5–O9", "group": "O(P)", "length_ang": 1.654, "bond_order": 0.65, "charge": -0.99, "hydrogen_bonds_accepted": 0, "angle_from_the_leaving_atom": 90}]}, {"point": "saddle 6", "what": "Between the two ends of its descents, Si5–O4 breaks, H22 moves from O8 to O15 and H28 moves from O15 to O11.", "unstable_mode_per_cm": "557i", "that_mode_mostly_changes": ["O15–H22", "O8–H22"], "free_energy_at_25_C_kJ_per_mol": {"ωB97M-V": 66.4, "PBE0-D3(BJ)": 56.3, "r²SCAN-D4": 49.1, "LC-ωPBE-D3(BJ)": 62.3, "ωB97M-V in C-PCM": 73.7}, "energy_without_thermal_terms_by_ωB97M-V_kJ_per_mol": -8.7, "note": "By ωB97M-V, with the thermal terms, it lies under a neighbouring minimum, and so is no barrier from that side.", "centre": "Si5", "centre's_charge": 1.89, "centre's_neighbours": [{"atoms": "Si5–O4", "group": "OH(As), which leaves", "length_ang": 2.084, "bond_order": 0.32, "charge": -0.79, "hydrogen_bonds_accepted": 0}, {"atoms": "Si5–O6", "group": "OH", "length_ang": 1.63, "bond_order": 0.78, "charge": -0.92, "hydrogen_bonds_accepted": 0, "angle_from_the_leaving_atom": 89}, {"atoms": "Si5–O7", "group": "OH", "length_ang": 1.643, "bond_order": 0.75, "charge": -0.91, "hydrogen_bonds_accepted": 0, "angle_from_the_leaving_atom": 86}, {"atoms": "Si5–O8", "group": "OH₂", "length_ang": 1.765, "bond_order": 0.51, "charge": -0.77, "hydrogen_bonds_accepted": 0, "angle_from_the_leaving_atom": 176}, {"atoms": "Si5–O9", "group": "O(P)", "length_ang": 1.651, "bond_order": 0.65, "charge": -0.99, "hydrogen_bonds_accepted": 0, "angle_from_the_leaving_atom": 85}], "other_changing_bonds": [{"atoms": "O8–H22", "length_ang": 1.189, "bond_order": 0.43}, {"atoms": "O11–H28", "length_ang": 1.575, "bond_order": 0.17}, {"atoms": "O15–H22", "length_ang": 1.23, "bond_order": 0.4}, {"atoms": "O15–H28", "length_ang": 1.021, "bond_order": 0.67}]}, "the products' complex"], "barrier_at_25_C_kJ_per_mol": {"ωB97M-V": 73.6, "PBE0-D3(BJ)": 64.9, "r²SCAN-D4": 59.6, "LC-ωPBE-D3(BJ)": 69.7, "ωB97M-V in C-PCM": 83.1}}, "net_reaction": {"about": "That bond's reaction with the neutral reagent, between separate molecules in the continuum with no explicit water, each at 1 mol/L but for water, which is pure. Against eight measured equilibria, ωB97M-V's net reactions are 28 kJ/mol (109%) too favourable for the four in which HF replaces a borate's OH, and 6 (47%) off on average for the rest.", "smiles": "O=P(O)(O)O + O[As](O)O[Si](O)(O)O >> O=P(O)(O)O[Si](O)(O)O + O[As](O)O", "free_energy_at_25_C_kJ_per_mol": {"ωB97M-V": 0.3, "PBE0-D3(BJ)": -0.9, "r²SCAN-D4": -1.2, "LC-ωPBE-D3(BJ)": -1.2, "CCSD(T)": -1.6, "ωB97M-V in C-PCM": -1.0}, "energy_without_thermal_terms_by_ωB97M-V_kJ_per_mol": 6.2}, "other_saddles_or_held_points": {"about": "These are the structures' own B3LYP-D4 energies, with no thermal terms, above the reactants' complex. None is on the paths above.", "list": [{"between": ["intermediate 4", "intermediate 2"], "is_a_saddle": true, "energy_kJ_per_mol": 64.1, "changing_bonds_ang": ["O–H 1.22", "O–H 1.20"]}, {"between": ["the reactants' complex", "intermediate 2"], "is_a_saddle": true, "energy_kJ_per_mol": 85.4, "changing_bonds_ang": ["O–H 1.19", "Si–O 1.95", "O–H 1.24", "O–H 1.07", "O–H 1.41"]}]}, "starts_in_the_search": 9902, "series": ["Si(OH)₃ bound to a glass's dopant through O, in which what changes is the group that leaves", "Si(OH)₃–OAs(OH)₂ with each etchant"], "structures_ang": {"the separate cluster": ["O 0.049 -1.047 -2.097", "As 0.842 -1.771 -0.640", "O -0.822 -2.113 0.030", "O 1.119 -0.210 0.265", "Si 0.146 1.075 0.567", "O 0.611 1.853 1.927", "O 0.305 2.257 -0.554", "O -1.400 0.542 0.675", "H 0.718 -0.869 -2.780", "H -0.749 -2.707 0.797", "H 0.531 1.386 2.773", "H 0.147 2.025 -1.481", "H -1.497 -0.423 0.518"], "the reactants' complex": ["O 2.962 -1.129 1.239", "As 1.403 -1.481 2.147", "O 0.506 -2.276 0.796", "O 0.896 0.215 1.835", "Si -0.284 1.304 2.141", "O -0.263 2.388 0.929", "O -1.721 0.562 2.368", "O 0.002 2.199 3.486", "O 1.882 0.365 -3.291", "P 1.427 0.322 -1.755", "O 0.698 -0.994 -1.580", "O 2.799 0.287 -0.968", "O 0.654 1.576 -1.436", "O -2.126 -1.666 0.846", "O -2.011 1.554 -1.957", "O -1.841 -0.973 -1.638", "H 3.530 -1.919 1.208", "H 0.645 -1.810 -0.075", "H 0.109 2.083 0.058", "H -1.940 -0.237 1.831", "H -0.191 1.803 4.349", "H 2.178 1.240 -3.596", "H -2.751 -2.359 1.110", "H -2.216 1.815 -2.868", "H 2.831 -0.274 -0.132", "H -1.213 -2.050 0.931", "H -1.031 1.679 -1.854", "H -2.089 -1.231 -0.689", "H -0.807 -1.025 -1.665", "H -2.038 0.030 -1.772"], "saddle 1": ["O -2.517 -0.740 -0.788", "As -2.477 0.161 0.780", "O -1.679 -1.142 1.827", "O -0.931 0.965 0.412", "Si 0.353 1.617 1.213", "O 1.000 2.956 0.492", "O 1.311 0.650 2.177", "O -0.412 2.387 2.513", "O 2.380 -0.422 -2.360", "P 1.023 -0.029 -1.605", "O 0.111 -1.237 -1.504", "O 0.377 1.050 -2.560", "O 1.503 0.578 -0.312", "O -2.220 1.192 -2.761", "O 2.251 -1.834 1.837", "O 0.127 -2.570 0.644", "H -1.596 -0.995 -1.061", "H -2.355 -1.600 2.356", "H 1.517 2.754 -0.302", "H 1.157 0.800 3.123", "H -1.076 3.049 2.277", "H 2.245 -0.850 -3.223", "H -2.537 0.886 -3.625", "H 1.998 -0.878 1.934", "H -0.634 1.076 -2.629", "H -2.525 0.515 -2.114", "H 3.023 -1.844 1.250", "H 1.017 -2.345 1.120", "H 0.166 -2.076 -0.267", "H -0.599 -2.077 1.157"], "intermediate 1": ["O -2.958 -0.417 -0.510", "As -2.373 0.255 1.094", "O -1.691 -1.333 1.754", "O -0.810 0.678 0.374", "Si 0.500 1.431 1.117", "O 0.877 2.975 0.599", "O 1.521 0.545 2.126", "O -0.387 2.004 2.494", "O 2.686 0.198 -2.331", "P 1.241 0.198 -1.654", "O 0.601 -1.159 -1.717", "O 0.430 1.250 -2.493", "O 1.556 0.739 -0.263", "O -2.104 0.914 -2.726", "O 2.207 -2.008 1.742", "O 0.139 -2.529 0.348", "H -3.929 -0.484 -0.493", "H -2.368 -1.839 2.236", "H 1.406 3.006 -0.211", "H 1.314 0.681 3.063", "H -0.965 2.759 2.316", "H 2.705 -0.173 -3.229", "H -2.311 0.355 -3.491", "H 3.018 -2.065 1.214", "H -0.578 1.089 -2.574", "H -2.436 0.415 -1.937", "H 2.039 -1.035 1.877", "H 0.995 -2.388 0.912", "H 0.289 -1.962 -0.510", "H -0.615 -2.100 0.874"], "saddle 2": ["O 1.578 1.992 2.375", "As 2.435 1.625 0.859", "O 1.644 2.953 -0.092", "O 1.212 0.289 0.301", "Si 1.182 -0.359 -1.285", "O 2.753 0.284 -1.569", "O 0.520 0.451 -2.582", "O 1.624 -1.974 -1.406", "O -1.653 -2.716 0.577", "P -1.398 -1.201 0.341", "O -0.668 -0.542 1.530", "O -2.829 -0.620 0.172", "O -0.544 -0.984 -0.907", "O -1.174 2.083 2.198", "O 0.364 -4.060 -0.218", "O -2.888 1.934 0.055", "H 0.601 2.129 2.278", "H 2.115 3.074 -0.934", "H 2.909 0.618 -2.463", "H -0.427 0.298 -2.708", "H 2.566 -2.092 -1.603", "H -0.866 -3.321 0.280", "H 0.324 -0.068 1.050", "H -2.874 0.410 0.096", "H -1.593 2.324 3.039", "H -1.169 1.101 2.171", "H 0.128 -4.715 -0.893", "H 0.867 -3.350 -0.699", "H -2.468 2.264 -0.755", "H -2.272 2.173 0.790"], "intermediate 2": ["O -2.486 -0.733 0.921", "As -2.884 0.725 -0.103", "O -3.190 -0.178 -1.597", "O -1.109 1.188 -0.540", "Si 0.437 0.534 -1.581", "O -0.667 -0.538 -2.223", "O 0.527 2.102 -2.103", "O 1.819 -0.084 -2.402", "O 1.151 0.223 -0.093", "P 0.998 -0.712 1.148", "O 2.324 -1.527 1.236", "O -0.115 -1.764 0.804", "O 0.733 0.065 2.393", "O -0.194 2.567 1.523", "O 3.312 -1.918 -1.097", "O -1.824 -0.077 3.443", "H -2.405 -0.457 1.879", "H -2.318 -0.482 -1.969", "H -0.296 -1.210 -2.813", "H 1.320 2.289 -2.629", "H 1.799 -0.082 -3.370", "H 2.787 -1.283 -1.655", "H -1.065 -1.396 0.791", "H -2.087 0.809 3.734", "H -0.789 1.804 0.191", "H -0.912 2.895 2.085", "H 3.113 -2.800 -1.449", "H 2.746 -1.745 0.321", "H 0.157 1.774 1.988", "H -0.881 0.011 3.167"], "saddle 3": ["O 1.160 4.050 -0.347", "As 1.075 3.124 1.186", "O 2.514 2.090 0.821", "O -0.235 1.950 0.590", "Si -0.281 0.586 -1.165", "O 0.319 1.946 -1.881", "O -0.300 -0.499 -2.454", "O -1.876 0.488 -0.760", "O 0.797 -0.295 -0.278", "P 1.193 -1.150 0.965", "O 1.763 -2.475 0.359", "O 2.157 -0.471 1.861", "O -0.132 -1.487 1.746", "O -1.419 0.827 2.717", "O -2.162 -2.117 0.290", "O 0.662 -3.008 -1.909", "H 0.953 3.428 -1.086", "H 2.446 1.221 1.288", "H 0.585 1.826 -2.806", "H -0.984 -0.381 -3.129", "H -2.316 -1.241 -0.128", "H -2.227 1.131 -0.126", "H -0.688 1.571 1.398", "H -0.928 -1.826 1.197", "H -0.981 -0.042 2.614", "H -1.088 1.182 3.556", "H 0.300 -2.130 -2.192", "H -2.960 -2.301 0.810", "H 1.304 -3.255 -2.591", "H 1.351 -2.741 -0.544"], "the products' complex": ["O -2.070 -1.694 -0.376", "As -2.195 -2.439 1.279", "O -1.261 -3.923 0.813", "O -0.822 -1.538 2.083", "Si 1.494 1.336 -0.503", "O 2.005 2.863 -0.584", "O 2.246 0.619 0.741", "O 1.685 0.487 -1.900", "O -0.149 1.270 -0.350", "P -1.410 1.620 0.524", "O -1.690 3.073 0.593", "O -2.576 0.837 -0.166", "O -1.150 1.024 1.947", "O 0.116 4.718 -0.640", "O 0.373 -1.979 -1.558", "O 1.564 -1.987 0.886", "H -1.177 -1.805 -0.806", "H -1.443 -4.628 1.458", "H 1.331 3.601 -0.665", "H 2.095 -0.355 0.858", "H 2.579 0.367 -2.256", "H 2.146 -2.715 1.152", "H 0.067 -1.752 1.685", "H -1.012 0.012 2.005", "H -0.612 4.200 -0.216", "H -0.207 4.932 -1.529", "H 0.439 -2.627 -2.276", "H 0.799 -1.158 -1.886", "H -2.406 -0.161 -0.290", "H 1.242 -2.196 -0.025"], "saddle 4": ["O 1.118 -1.974 2.173", "As 1.971 -1.136 0.774", "O 1.397 -2.318 -0.501", "O 0.579 -0.086 0.485", "Si 0.329 1.567 0.512", "O -0.560 2.236 -0.726", "O 0.863 2.407 1.851", "O 1.788 1.984 -0.384", "O -1.300 1.249 1.408", "P -2.003 0.076 2.088", "O -1.022 -0.682 3.070", "O -3.238 0.432 2.828", "O -2.292 -0.948 0.877", "O -2.074 -0.445 -1.898", "O 1.863 0.995 -2.693", "O 0.447 -0.975 -2.647", "H 1.758 -2.185 2.874", "H 2.107 -2.952 -0.705", "H -1.515 2.143 -0.606", "H 0.254 2.377 2.602", "H 1.857 1.433 -1.740", "H 2.619 1.853 0.094", "H -0.212 -1.131 2.683", "H -2.837 -1.715 1.123", "H -2.168 -0.613 -0.936", "H -2.709 -1.044 -2.321", "H 1.511 1.651 -3.318", "H 1.163 0.082 -2.682", "H 0.802 -1.522 -1.897", "H -0.495 -0.759 -2.388"], "intermediate 3": ["O -2.476 -0.713 0.541", "As -2.609 0.294 -0.987", "O -2.281 -1.198 -1.997", "O -0.955 0.966 -1.005", "Si 0.690 0.474 -1.257", "O 0.411 -0.823 -2.232", "O 1.180 1.992 -1.709", "O 2.574 0.053 -1.633", "O 1.000 0.120 0.368", "P 0.885 -1.060 1.385", "O 2.142 -1.829 1.563", "O -0.265 -2.002 0.878", "O 0.451 -0.401 2.741", "O -1.071 2.957 0.948", "O 3.414 -2.264 -0.788", "O -1.765 0.963 2.595", "H -2.412 -0.109 1.324", "H -2.791 -1.143 -2.823", "H -0.539 -1.072 -2.291", "H 0.464 2.645 -1.691", "H 2.901 -0.867 -1.356", "H 3.208 0.694 -1.275", "H -1.165 -1.549 0.720", "H -0.406 0.144 2.724", "H -1.034 2.342 0.179", "H -1.573 1.803 2.094", "H 3.002 -3.013 -1.247", "H 2.983 -2.234 0.104", "H -1.744 3.615 0.714", "H -2.221 1.214 3.413"], "saddle 5": ["O -2.756 -1.420 1.258", "As -3.223 -0.123 0.060", "O -2.856 -1.239 -1.324", "O -1.603 0.735 0.066", "Si 0.119 0.530 -0.599", "O -0.203 -0.850 -1.428", "O 0.046 2.024 -1.312", "O 1.885 0.447 -1.173", "O 0.724 0.452 0.948", "P 0.635 -0.401 2.287", "O 2.019 -0.841 2.657", "O -0.183 -1.714 1.897", "O -0.134 0.423 3.295", "O -1.612 2.099 2.066", "O 2.303 -0.010 -3.737", "O 3.450 -0.985 0.352", "H -3.299 -1.326 2.060", "H -3.283 -0.905 -2.133", "H -1.147 -1.122 -1.470", "H -0.832 2.430 -1.283", "H 2.041 0.271 -2.148", "H 2.498 -0.147 -0.627", "H -1.150 -1.578 1.689", "H 3.507 -1.917 0.090", "H -1.617 1.494 1.032", "H -1.157 2.950 1.953", "H 1.618 -0.596 -4.099", "H 2.240 0.800 -4.268", "H -1.016 1.506 2.660", "H 2.984 -0.987 1.232"], "intermediate 4": ["O -2.353 -1.348 0.616", "As -2.928 -0.039 -0.459", "O -2.659 -1.077 -1.911", "O -1.254 0.865 -0.633", "Si 0.449 0.638 -1.432", "O -0.032 -0.638 -2.332", "O 0.408 2.181 -2.009", "O 2.170 0.490 -2.133", "O 1.130 0.422 0.060", "P 1.113 -0.585 1.297", "O 2.517 -1.062 1.518", "O 0.264 -1.837 0.796", "O 0.420 0.113 2.443", "O -0.999 2.238 1.539", "O 3.784 -1.010 -0.853", "O -2.112 -0.578 3.134", "H -2.410 -1.069 1.583", "H -3.187 -0.747 -2.661", "H -0.979 -0.898 -2.280", "H -0.444 2.632 -1.919", "H 2.258 0.347 -3.089", "H 2.842 -0.128 -1.641", "H -0.715 -1.676 0.683", "H -2.120 -1.313 3.766", "H -1.180 1.487 0.178", "H -0.451 3.033 1.456", "H 4.650 -0.585 -0.754", "H 3.398 -1.058 0.067", "H -0.426 1.560 1.983", "H -1.155 -0.363 2.988"], "saddle 6": ["O -2.445 -0.666 0.938", "As -2.828 0.763 -0.089", "O -3.030 -0.306 -1.537", "O -1.076 1.222 -0.538", "Si 0.543 0.452 -1.601", "O -0.456 -0.637 -2.288", "O 0.711 1.970 -2.208", "O 1.995 -0.149 -2.405", "O 1.218 0.187 -0.118", "P 1.143 -0.803 1.128", "O 2.410 -1.615 1.141", "O -0.049 -1.800 0.794", "O 0.838 0.027 2.349", "O -0.027 2.494 1.524", "O 3.454 -1.677 -1.230", "O -1.677 0.047 3.386", "H -2.309 -0.384 1.891", "H -3.568 0.148 -2.210", "H -1.419 -0.581 -2.094", "H -0.014 2.580 -2.004", "H 1.965 -0.301 -3.363", "H 2.714 -0.924 -1.861", "H -0.963 -1.389 0.796", "H -1.784 -0.639 4.062", "H -0.714 1.784 0.220", "H 0.325 1.666 1.938", "H 3.379 -2.576 -1.591", "H 3.091 -1.714 -0.276", "H -0.701 2.821 2.138", "H -0.727 -0.001 3.107"]}, "run_times": ["search by a learned potential (OrbMol-v2) plus a model of solvation (30 atoms): 585 s on 32 vCPUs (Intel Xeon).", "convergence of saddles, with the descents to their ends, by B3LYP-D4 in C-PCM water, in PySCF, 11 runs (30 atoms): 396 to 1,498 s each on 16 vCPUs (AMD EPYC, Intel Xeon).", "relaxation of the lowest candidates by B3LYP-D4 in C-PCM water, in PySCF, 7 runs (30 atoms): 125 to 1,258 s each on 16 vCPUs (AMD EPYC, Intel Xeon).", "vibrations by B3LYP-D4 in C-PCM water, in PySCF, 12 runs (30 atoms): 924 to 1,314 s each on 32 vCPUs (AMD EPYC, Intel Xeon).", "def2-TZVPD single points in PySCF, in four functionals in SMD water, and in ωB97M-V also in C-PCM and a vacuum, 16 runs (30 atoms): 912 to 1,902 s each on 8 vCPUs (AMD EPYC, Intel Xeon).", "search by a learned potential (OrbMol-v2) plus a model of solvation, 4 runs (13 to 17 atoms): 99 to 428 s each on 16 vCPUs (AMD EPYC, Intel Xeon).", "relaxation of the lowest candidates by B3LYP-D4 in C-PCM water, in PySCF, 5 runs (7 to 17 atoms): 66 to 350 s each on 4 vCPUs (AMD EPYC, Intel Xeon).", "vibrations by B3LYP-D4 in C-PCM water, in PySCF, 4 runs (13 to 17 atoms): 196 to 223 s each on 16 vCPUs (AMD EPYC).", "def2-TZVPD single points in PySCF, in four functionals in SMD water, and in ωB97M-V also in C-PCM and a vacuum, 6 runs (7 to 17 atoms): 75 to 293 s each on 4 vCPUs (AMD EPYC, Intel Xeon).", "search by a learned potential (OrbMol-v2) plus a model of solvation, 2 runs (7 to 8 atoms): 149 to 161 s each on 4 vCPUs (AMD EPYC).", "vibrations by B3LYP-D4 in C-PCM water, in PySCF, 2 runs (7 to 8 atoms): 56 to 79 s each on 4 vCPUs (AMD EPYC).", "relaxation of the lowest candidates by B3LYP-D4 in C-PCM water, in PySCF (14 atoms): 173 s on 8 vCPUs (Intel Xeon)."]}